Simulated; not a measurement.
{"film": "amorphous In–Ga–Zn oxide (In:Ga:Zn = 3:1:2)", "defect": "one H in an oxygen vacancy", "method": "Plane-wave PAW DFT in VASP 6.6.1, with the potentials In_d, Ga_d_GW, Zn, O and H, at 450 eV, in a periodic amorphous cell of about 72 metal atoms, made self-consistent at the one k-point (¼, ¼, ¼). Each run begins with a rough one in PBEsol, which in a charged cell gives a BRMIX warning, as it starts from neutral atoms. Every run is a single point at a structure that r²SCAN relaxed in our DFT code, in a cell that a learned potential had quenched. A defect's structure is a minimum from a search about one site. It needn't be the lowest there, nor its charge the stable one. The cell has one defect for about 100 O, and a uniform background cancels any charge. Its O are matched to the perfect film's by the least movement, which also names any vacant site, and a distance from the defect is from the nearest of that site and its H. r²SCAN and LAK are meta-GGAs, and HSE06 is a screened hybrid. A shift is a core electron's binding energy, as XPS sees it, less its element's mean in the perfect cell. An initial-state shift has no hole, and is that of the depth of r²SCAN's 1s level, for the metals too. A shift with the hole comes from the cost in total energy of taking an electron from one atom's O 1s, In 3d, Ga 2p or Zn 2p shell and out of the cell, while the valence electrons relax, without spin, and the atoms and the other core electrons are held. That cost less the 1s level's depth is set against its mean over eight O, or two atoms of that metal, drawn at random from the perfect cell, and the difference is added to the initial-state shift. A defect's cell is aligned with the perfect one on the levels of the half of the atoms that lie furthest from the defect. The atoms described are any hydroxyl's O, the nearest metal to any H on metal and, where electrons are trapped, the nearby metal or pair of metals whose spheres gain most s electrons in r²SCAN. Beside an H, those must also match the metals that hold the electrons in our DFT code. If that leaves no O or no metal, the most changed one is added, which is that within 4 Å whose 1s level the defect moves most, up or down. In, Ga and Zn count as bonded to O within 2.65, 2.35 and 2.5 Å, and to H within 2.45, 2.2 and 2.25, and H to O within 1.3.", "film's_making": "The film is modelled by 7 cubic, periodic and stoichiometric cells of 168 atoms, with no surface and no hydrogen of their own. A learned potential cooled each from a melt, at 10 K/ps from 1,900 to 700 K, at no pressure. 1 more of this film's cells was dropped for beginning to crystallise. r²SCAN relaxed the cells to zero pressure, though a cube keeps a shear stress of about 1 GPa, and aged them: it put a vacancy (neutral, and +2) or a proton at each O, or a hydride beside each metal atom, relaxed, undid that and relaxed again, and kept any form that was over 0.04 eV lower with no O–O or metal–metal bond. A wider search can still find lower ones. A sputtered or ALD film isn't made so, and its structure may differ.", "known_errors": "An initial-state shift can have the wrong sign beside a defect: in our first 450 or so defects, r²SCAN's hole added 0.4 to 1.0 eV at a hydroxyl, and took 0.3 to 1.0 eV from a metal with trapped electrons, 0.2 ± 0.1 from a hydride's metal and 0.1 ± 0.2 from an O beside a vacancy. Beside a charged defect that was alone, with no free carriers, the shifts would be roughly 0.2 eV higher for each positive charge and lower for each negative one, which can be 100% of them, and that isn't added. The few drawn atoms leave the zero of the shifts with a hole unsure by about 0.04 eV, or 8% of a shift of 0.5 eV. In five defects' cells, a cutoff of 600 eV or four k-points moved r²SCAN's shifts by at most 0.01 eV, or 2% of their mean size. Between gases, such shifts were within about 5% of those of PySCF with all electrons, though each metal had only two or three gases. No larger cell was tried, and no second code has repeated a film.", "lab_check": "Against hydroxyls' measured O 1s shifts in eight crystalline hydroxides and oxyhydroxides, r²SCAN's were 14% (0.16 eV) off on average, mostly too small, which passes our bar of 25%. LAK's and HSE06's were 12% off. In amorphous InGaZnO₄, ZnGa₂O₄ and ZnAl₂O₄, seven separations of O 1s from a metal's line, less the same in that metal's own oxide, were 92% (0.23 eV) off in r²SCAN, which misses that bar, though the sources themselves scatter by 0.1 to 0.3 eV. The shifts of metal–metal bonds in GaSe and InSe had the right sign and were 33% too small, but are too few for a test. No shift at a vacancy or a hydride was checked.", "series": "XPS shifts: single H atoms in oxygen vacancies in amorphous In–Ga–Zn oxide (In:Ga:Zn = 3:1:2)", "cell": {"name": "cell 3, site 132", "atoms_with_no_defect": "In36 Ga12 Zn24 O96", "side_Å": 13.04, "film's_density_g/cm³": 6.19}, "charge": "+1", "hydrogen_is": "H on metal", "metals_about_the_vacant_site_in_the_perfect_film": "In2Zn2", "atoms_within_4_Å_of_the_defect_or_described_below,_by_their_numbers_in_this_cell,_xyz_in_Å": "the vacant site: -0.09 0.37 -0.12; H 167: 0.00 0.00 0.00; Zn 62: 0.56 -1.08 -1.13; In 2: -1.32 -0.35 1.39; O 160: -2.69 0.77 0.24; O 159: 1.97 -0.04 -1.95; O 111: 0.92 -2.76 -0.11; In 33: -2.21 1.82 -1.54; O 73: -2.12 -2.06 0.34; O 115: -0.42 1.27 2.72; O 81: -1.02 3.23 -0.54; Zn 52: 1.37 1.87 2.11; Ga 37: 2.80 1.15 -0.83; O 107: -0.04 -1.49 2.71; O 129: 2.77 1.04 1.03; O 85: -0.64 1.94 -2.90; O 136: -0.50 -2.30 -2.38; Zn 58: -0.95 -3.21 -0.63; Zn 56: 1.21 -2.69 1.80; In 21: 0.57 3.33 -1.95; O 101: -2.78 -0.15 -2.47; O 126: 2.46 2.93 -1.22; In 17: -3.65 -0.95 -0.71; Zn 68: 0.69 -0.11 3.86; O 156: 1.30 3.67 1.57", "atoms": [{"line": "O 1s of atom 81", "is": "the most changed O within 4 Å", "neighbours_(and_how_many_O_each_metal_has)": "Zn at 1.84 Å (4 O), In at 2.10 Å (5 O), In at 2.13 Å (5 O)", "from_the_defect_Å": 3.04, "in_the_perfect_film": "Zn at 1.86 Å (3 O), In at 2.17 Å (5 O), In at 2.21 Å (5 O), Zn at 2.35 Å (5 O)", "moved_from_there_Å": 0.29, "initial-state_shift_in_r²SCAN_eV": -0.57, "of_which_the_change_from_the_perfect_film_eV": -0.45, "shift_with_the_hole_eV": {"r²SCAN": -0.61, "LAK": -0.6, "HSE06": -0.65}}, {"line": "Zn 2p of atom 62", "is": "the nearest metal to an H on metal", "neighbours": "O at 1.93, 2.00 and 2.04 Å; H at 1.67 Å; nearest metal Zn at 2.66 Å", "from_the_defect_Å": 1.67, "in_the_perfect_film": "O at 1.96, 1.96, 1.98 and 2.07 Å; nearest metal Zn at 2.72 Å", "moved_from_there_Å": 0.14, "initial-state_shift_in_r²SCAN_eV": 0.54, "of_which_the_change_from_the_perfect_film_eV": 0.42, "shift_with_the_hole_eV": {"r²SCAN": 0.2, "LAK": 0.18, "HSE06": 0.19}}], "other_atoms_within_4_Å": {"columns": "the atom (and its neighbours), its distance from the defect in Å, its initial-state shift in r²SCAN, and the change in that from the perfect film, in eV", "rows": ["In 2 (5 O and 1 H, was 6 O) 1.95 0.07 0.18", "O 160 (In3, was In3Zn) 2.66 -0.57 -0.19", "O 159 (GaZn2) 2.77 0.30 -0.04", "O 111 (Zn4) 2.91 -0.14 -0.11", "In 33 (5 O) 2.94 -0.31 -0.06", "O 73 (In2GaZn) 2.97 -0.40 -0.10", "O 115 (InGaZn2) 2.99 0.65 0.14", "Zn 52 (4 O, was 5 O) 3.05 0.34 0.32", "Ga 37 (4 O) 3.07 0.21 0.00", "O 107 (In2Zn2) 3.10 -0.09 0.05", "O 129 (InGaZn2) 3.13 0.42 0.32", "O 85 (In3) 3.24 -0.66 -0.23", "O 136 (InZn3) 3.35 0.14 0.00", "Zn 58 (4 O) 3.41 -0.27 -0.03", "Zn 56 (4 O) 3.46 -0.66 -0.03", "In 21 (5 O) 3.55 -0.24 -0.22", "O 101 (In3Zn) 3.61 -0.21 -0.14", "O 126 (In2Ga) 3.78 -0.02 -0.04", "In 17 (6 O) 3.84 -0.10 0.02", "Zn 68 (4 O) 3.92 0.31 0.28", "O 156 (In2Zn) 3.96 0.09 0.28"]}, "initial-state_shifts_in_r²SCAN_of_the_cell's_95_O": {"mean_change_from_the_perfect_film_of_the_13_within_4_Å_eV": -0.04, "greatest_eV": {"here": 0.82, "at_the_same_sites_in_the_perfect_film": 0.95}, "number_over_+0.8_eV": {"here": 1, "at_the_same_sites_in_the_perfect_film": 2}}, "rough_addition_to_the_shifts_beside_the_defect_if_it_were_alone,_with_no_background_or_free_carriers,_as_a_point_charge_in_the_film's_calculated_static_permittivity_eV": 0.18, "mean_seconds_for_one_hole_on_16_vCPUs,_with_the_last_two_starting_from_r²SCAN's_orbitals": {"the start in PBEsol": 254, "r²SCAN": 418, "LAK": 744, "HSE06": 2428}, "run_times": ["r²SCAN ground state, with core levels and field gradients, in VASP, 2 runs (168 atoms): 530 to 712 s each on 16 vCPUs (AMD EPYC, Intel Xeon).", "single points with a core hole in r²SCAN, then LAK, then HSE06, in VASP, 2 runs (168 atoms): 3,671 to 4,019 s each on 16 vCPUs (AMD EPYC).", "LAK ground state, with core levels and field gradients, in VASP (168 atoms): 482 s on 16 vCPUs (Intel Xeon).", "HSE06 ground state, with core levels and field gradients, in VASP (168 atoms): 4,287 s on 16 vCPUs (AMD EPYC)."]}